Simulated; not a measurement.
{"formula": "CaAgBi", "space_group": "P6_3mc", "property": "point defect", "of": {"defect": "Pm on Ca's site"}, "method": {"name": "HSE06 supercell at one k-point, with the atoms held where r²SCAN+rVV10 left them after a search in PBEsol, and corrected for its size, with the 4f electrons of Pm held in the core, as many as Pm³⁺ has", "program": "VASP 6.6.1, with our DFT code for the band gap and the permittivities, and pydefect 0.10.1 for the correction", "known_error": "This sort of defect wasn't checked systematically, but donors' levels deeper than 0.1 eV were 0.3 eV from measured ones on average, and anion vacancies' 0.5 eV; any level at which the 4f shell of Pm gains or loses an electron is missing, and so is any charge that needs one; those tests had no host whose gap r²SCAN closes."}, "notes": ["The 4f electrons of Pm are held in the core, so any band edge, level or trapping that they would bring is left out.", "A shallow level's depth isn't the hybrid's own, since the model takes its mass and permittivity from the study in r²SCAN."], "caution": "Some of these results are doubtful; see the notes after them.", "values": {"host_band_gap_eV": 0.13, "stable_charges": [1, 0], "transition_levels": [{"charges": "+1/0", "above_valence_band_eV": 0.13, "below_conduction_band_eV": 0.0, "kind": "shallow donor"}]}, "structure": {"cell": {"a": 4.826, "c": 7.761}, "sites": [["Ca", "2a", 0, 0, 0], ["Ag", "2b", "1/3", "2/3", 0.1828], ["Bi", "2b", "1/3", "2/3", 0.7842]], "relaxed_in": "r²SCAN+rVV10", "starting_structure": "a calculated one from the Materials Project"}, "ground_state": {"method": "r²SCAN+rVV10", "program": "our DFT code", "energy_above_hull_meV_per_atom": 0, "magnetic_order": "none"}, "notes_on_the_results": {"notes": ["Charges from +1 to −3 were calculated, in a supercell of 48 atoms whose images lie 9.7 Å apart. There, at one mean-value k-point, away from Γ, VASP relaxed 18 defect structures with PBEsol, and then, with r²SCAN+rVV10, the best at each charge that the defect held. A relaxation stops, often at its first step in the second functional, once it is predicted to gain under 4 meV more in the first or 8 meV in the second, and that gain is counted. One that runs out of steps may have up to 50 meV left. The size correction (after Kumagai and Oba) uses a static permittivity of 27 to 34 by axis, from our DFT code's perturbation theory with r²SCAN. That functional gives this crystal a direct gap of only 0.12 eV, so the permittivity is a rough one, from a coarse k-mesh that avoids the points of high symmetry.", "VASP then ran HSE06 on three of the defect's structures and on the perfect cell, with the atoms held. Those are the states that were stable in r²SCAN or might become so, and the hybrid hasn't tested any other charge. The valence-band top is the perfect cell's highest level, moved by r²SCAN's step from its k-point to the true top, and the gap of 0.1 eV is HSE06's by our DFT code. Spin–orbit coupling is left out, and may narrow that gap by up to about 1 eV.", "As the Fermi level rises through the gap, the defect's charge goes from +1 to 0. (+1/0) is shallow: no deeper state of its electron was found, and a hydrogen-like model with a calculated band mass of 0.13 free-electron masses binds it by under 0.01 eV. No negative state was found to be stable in the gap (though the crossing (+1/−1) lies only 0.38 eV inside the conduction band).", "Counting from the valence-band top, the study from r²SCAN+rVV10's energies, in the same gap, has (+1/0) shallow, under 0.01 eV from the conduction-band bottom by a hydrogen-like model.", "At a charge of +1, it has 6 Ag at 3.14 to 3.73 Å, 6 Bi at 3.21 to 3.57 Å and 2 Ca at 3.90 to 3.94 Å, where Ca had 6 Ag at 3.13 to 3.72 Å, 6 Bi at 3.25 to 3.55 Å and 2 Ca at 3.88 Å.", "With so narrow a gap in r²SCAN the bands are far from parabolic, so the band mass is rough, and so is a shallow level's depth. Only the nearest neighbours are listed, so longer bonds may be left out.", "The remaining notes are on the crystal's structure and ground state.", "In r²SCAN+rVV10, a gap as narrow as this crystal's is often half the real one, or less.", "Spin–orbit coupling takes the ground state's density of states at the Fermi level from 0.00 to 0.04 per eV per atom."]}, "run_times": {"this_property": ["Our DFT code, r²SCAN single point, 2 runs (6 atoms): 6 s (75 k-points) and 9 s (320 k-points) on 4 vCPUs (AMD EPYC).", "Our DFT code, r²SCAN single point with band energies, 6 runs (6 atoms): from 9 s (196 k-points, bands at 3 k-points) to 20 s (196 k-points, bands at 88 k-points) on 4 vCPUs (AMD EPYC), summing to 73 s.", "Our DFT code, HSE06 single point with band energies, 4 runs (6 atoms, 144 k-points): from 43 s (bands at 2 k-points) to 2.6 min (bands at 13 k-points) on 16 vCPUs (AMD EPYC), summing to 8.4 min.", "Our DFT code, r²SCAN DFPT permittivity and Born charges with their ground state (6 atoms, 75 k-points): 3.6 min on 4 vCPUs (AMD EPYC).", "Our DFT code, r²SCAN DFPT Γ-point phonons with their ground state (6 atoms, 75 k-points): 12 min on 4 vCPUs (AMD EPYC).", "pydefect, finite-size charge corrections, 28 runs: 2 to 3 s each on 4 vCPUs, summing to 78 s.", "Its runs, timed or not, include those on the perfect crystal, and the semilocal search for the defect's structures."]}}